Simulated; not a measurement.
{"formula": "YFeO3", "space_group": "Pnma", "property": "formation and cohesive energy", "units": {"formation energy": "eV per atom", "cohesive energy": "eV per atom"}, "notes": ["The measured volume is a single paper's, mostly at room temperature, and other papers' can differ from it by 1 or 2%.", "These energies are for 0 K, without zero-point motion, and without spin–orbit coupling unless their method names it.", "The starting structure is a measured one from the Crystallography Open Database, with 20 atoms in the primitive cell.", "The ground states with a U are in r²SCAN+U (U = 2.5 eV on Fe) and PBE+U (U = 3.5 eV on Fe).", "Each ground state has the lowest of a few collinear magnetic orders, which needn't be the real crystal's.", "A method without structure_from relaxed the crystal itself. Its time sums all of its runs on this crystal, with any search of magnetic orders. A method with structure_from starts from that ground state, whose runs its time leaves out, and so does one with relaxed_again_from, which then relaxes the crystal by its own method. Runs on elements and free atoms, which many crystals share, are mostly left out too. Machines differ, so like runs' times can differ severalfold. K-points are counted before symmetry."], "calculated": {"the local density approximation": [{"method": "LDA", "program": "our DFT code", "notes": ["The ground state's runs didn't search the filling of the open d or f shell, so a state of lower energy, perhaps with a gap, may have been missed.", "Its PAW files were made for PBE, and in tests two programs' LDA formation energies typically differed by 0.01 eV per atom, and by 0.02 in oxides."], "values": {"formation energy": -2.745}, "volume_above_measured_percent": -12.4, "magnetic_order": "ferromagnetic", "vCPU_hours": 14, "longest_run": "Our DFT code, LDA single point (80 atoms, 128 k-points, spin-polarised): 12 min on 16 vCPUs (Intel Xeon)"}], "GGAs": [{"method": "BLYP", "program": "our DFT code", "values": {"formation energy": -2.548}, "volume_above_measured_percent": 5.4, "magnetic_order": "antiferromagnetic", "vCPU_hours": 8.4, "longest_run": "Our DFT code, BLYP relaxation (40 atoms, 80 k-points, spin-polarised, 12 steps): 6.1 min on 16 vCPUs (AMD EPYC)"}, {"method": "PBE", "program": "VASP 6.6.1", "values": {"formation energy": -2.423}, "volume_above_measured_percent": 2.1, "magnetic_order": "antiferromagnetic"}, {"method": "PBE", "program": "our DFT code", "values": {"formation energy": -2.421}, "volume_above_measured_percent": 2.0, "magnetic_order": "antiferromagnetic", "vCPU_hours": 4.5, "longest_run": "Our DFT code, PBE relaxation (20 atoms, 180 k-points, spin-polarised, 9 steps): 3.0 min on 16 vCPUs (Intel Xeon)"}, {"method": "PBEsol", "program": "our DFT code", "notes": ["Its formation energy is from hcp Y (space group P6_3/mmc), hcp Fe (space group P6_3/mmc, antiferromagnetic in PBEsol, unlike the real metal; PBEsol puts this form 37 meV per atom lower than bcc Fe) and O₂ molecules."], "values": {"formation energy": -2.491}, "volume_above_measured_percent": -2.1, "magnetic_order": "antiferromagnetic", "vCPU_hours": 22, "longest_run": "Our DFT code, PBEsol relaxation (80 atoms, 48 k-points, spin-polarised, 10 steps): 17 min on 16 vCPUs (AMD EPYC)"}, {"method": "PBEsol", "program": "VASP 6.6.1", "notes": ["Its formation energy is from hcp Y (space group P6_3/mmc), hcp Fe (space group P6_3/mmc, antiferromagnetic in PBEsol, unlike the real metal; PBEsol puts this form 36 meV per atom lower than bcc Fe) and O₂ molecules."], "values": {"formation energy": -2.498}, "volume_above_measured_percent": -1.7, "magnetic_order": "antiferromagnetic"}, {"method": "revPBE", "program": "our DFT code", "values": {"formation energy": -2.279}, "volume_above_measured_percent": 4.3, "magnetic_order": "antiferromagnetic", "vCPU_hours": 6.8, "longest_run": "Our DFT code, revPBE relaxation (20 atoms, 180 k-points, spin-polarised, 15 steps): 6.1 min on 16 vCPUs (Intel Xeon)"}, {"method": "RPBE", "program": "our DFT code", "values": {"formation energy": -2.269}, "volume_above_measured_percent": 5.1, "magnetic_order": "antiferromagnetic", "vCPU_hours": 4.1, "longest_run": "Our DFT code, RPBE relaxation (40 atoms, 100 k-points, spin-polarised, 11 steps): 4.1 min on 16 vCPUs (AMD EPYC)"}], "GGAs with dispersion forces": [{"method": "BEEF-vdW", "program": "VASP 6.6.1", "values": {"formation energy": -2.484}, "volume_above_measured_percent": 3.6, "magnetic_order": "antiferromagnetic"}, {"method": "PBE+D3", "program": "our DFT code", "values": {"formation energy": -2.493}, "volume_above_measured_percent": 0.2, "magnetic_order": "antiferromagnetic", "vCPU_hours": 6.5, "longest_run": "Our DFT code, PBE+D3 relaxation (20 atoms, 200 k-points, spin-polarised, 10 steps): 5.0 min on 16 vCPUs (AMD EPYC)"}, {"method": "rev-vdW-DF2", "program": "VASP 6.6.1", "values": {"formation energy": -2.617}, "volume_above_measured_percent": 0.0, "magnetic_order": "antiferromagnetic"}, {"method": "revPBE+D3", "program": "our DFT code", "values": {"formation energy": -2.421}, "volume_above_measured_percent": 0.6, "magnetic_order": "antiferromagnetic", "vCPU_hours": 5.4, "longest_run": "Our DFT code, revPBE+D3 relaxation (20 atoms, 180 k-points, spin-polarised, 12 steps): 4.7 min on 16 vCPUs (Intel Xeon)"}, {"method": "rVV10", "program": "VASP 6.6.1", "values": {"formation energy": -2.626}, "volume_above_measured_percent": 3.1, "magnetic_order": "antiferromagnetic"}, {"method": "vdW-DF-cx", "program": "VASP 6.6.1", "values": {"formation energy": -2.577}, "volume_above_measured_percent": -1.2, "magnetic_order": "antiferromagnetic"}, {"method": "vdW-DF2", "program": "VASP 6.6.1", "values": {"formation energy": -2.753}, "volume_above_measured_percent": 7.5, "magnetic_order": "antiferromagnetic"}, {"method": "vdW-DF3-opt2", "program": "VASP 6.6.1", "values": {"formation energy": -2.651}, "volume_above_measured_percent": -0.4, "magnetic_order": "antiferromagnetic"}], "meta-GGAs": [{"method": "LAK", "program": "VASP 6.6.1", "values": {"formation energy": -2.868}, "volume_above_measured_percent": 3.0, "magnetic_order": "antiferromagnetic", "notes_on_the_results": {"notes": ["Its formation energy is from hcp Y (space group P6_3/mmc, ferromagnetic in LAK, unlike the real metal), ferromagnetic bcc Fe (space group Im-3m) and O₂ molecules."]}}, {"method": "revTPSS", "program": "VASP 6.6.1", "notes": ["In our tests this functional took one or more elements, which it isn't run on, to energies that seem too low by over 0.1 eV per atom. A compound could do the same."], "values": {"formation energy": -2.49}, "volume_above_measured_percent": 0.3, "magnetic_order": "antiferromagnetic"}, {"method": "r²SCAN", "program": "our DFT code", "values": {"formation energy": -2.812, "cohesive energy": 6.27}, "volume_above_measured_percent": 0.2, "magnetic_order": "antiferromagnetic", "vCPU_hours": 2.8, "longest_run": "Our DFT code, r²SCAN single point with band energies (20 atoms, 180 k-points, bands at 102 k-points, spin-polarised): 69 s on 16 vCPUs (Intel Xeon)", "notes_on_the_results": {"notes": ["Its formation energy is from hcp Y (space group P6_3/mmc, ferromagnetic in r²SCAN, unlike the real metal; the moments lower it by about 40 meV per atom), ferromagnetic bcc Fe (space group Im-3m) and O₂ molecules."]}}, {"method": "r²SCAN", "program": "VASP 6.6.1", "values": {"formation energy": -2.819, "cohesive energy": 6.26}, "volume_above_measured_percent": 0.2, "magnetic_order": "antiferromagnetic", "notes_on_the_results": {"notes": ["Its formation energy is from hcp Y (space group P6_3/mmc, ferromagnetic in r²SCAN, unlike the real metal; the moments lower it by about 40 meV per atom), ferromagnetic bcc Fe (space group Im-3m) and O₂ molecules."]}}, {"method": "r²SCAN", "program": "ABINIT 10.8.3", "notes": ["With this program's PAW files, the formation energies of some oxides, nitrides and fluorides lay 0.04 to 0.07 eV per atom from another program's in tests."], "values": {"formation energy": -2.81}, "volume_above_measured_percent": 0.2, "magnetic_order": "antiferromagnetic", "notes_on_the_results": {"notes": ["Its formation energy is from hcp Y (space group P6_3/mmc, ferromagnetic in r²SCAN, unlike the real metal; the moments lower it by about 40 meV per atom), ferromagnetic bcc Fe (space group Im-3m) and O₂ molecules."]}}, {"method": "r²SCAN+D3", "program": "our DFT code", "values": {"formation energy": -2.85}, "volume_above_measured_percent": -0.6, "magnetic_order": "antiferromagnetic", "vCPU_hours": 2.4, "longest_run": "Our DFT code, r²SCAN+D3 relaxation (20 atoms, 90 k-points, spin-polarised, 7 steps): 46 s on 16 vCPUs (AMD EPYC)", "notes_on_the_results": {"notes": ["Its formation energy is from hcp Y (space group P6_3/mmc, ferromagnetic in r²SCAN+D3, unlike the real metal; the moments lower it by about 40 meV per atom), ferromagnetic bcc Fe (space group Im-3m) and O₂ molecules."]}}, {"method": "r²SCAN+D4", "program": "our DFT code", "values": {"formation energy": -2.859}, "volume_above_measured_percent": -0.4, "magnetic_order": "antiferromagnetic", "vCPU_hours": 2.5, "longest_run": "Our DFT code, r²SCAN+D4 single point (40 atoms, 36 k-points, spin-polarised, light settings): 46 s on 16 vCPUs (AMD EPYC)", "notes_on_the_results": {"notes": ["Its formation energy is from hcp Y (space group P6_3/mmc, ferromagnetic in r²SCAN+D4, unlike the real metal; the moments lower it by about 40 meV per atom), ferromagnetic bcc Fe (space group Im-3m) and O₂ molecules."]}}, {"method": "r²SCAN+rVV10", "program": "our DFT code", "values": {"formation energy": -2.873, "cohesive energy": 6.44}, "volume_above_measured_percent": -0.6, "magnetic_order": "antiferromagnetic", "vCPU_hours": 3.0, "longest_run": "Our DFT code, r²SCAN+rVV10 relaxation (20 atoms, 54 k-points, spin-polarised, 8 steps): 2.0 min on 16 vCPUs (Intel Xeon)", "notes_on_the_results": {"notes": ["Its formation energy is from hcp Y (space group P6_3/mmc, ferromagnetic in r²SCAN+rVV10, unlike the real metal; the moments lower it by about 40 meV per atom), ferromagnetic bcc Fe (space group Im-3m) and O₂ molecules."]}}], "functionals with a Hubbard U": [{"method": "PBE+U", "program": "our DFT code", "is_fitted_to_such_measurements": true, "notes": ["The reference energies of O₂, F₂, Cl₂ and each metal with a U, and most values of U, were fitted to measured formation enthalpies, which may have included this crystal's."], "values": {"formation energy": -2.786}, "volume_above_measured_percent": 3.5, "magnetic_order": "antiferromagnetic", "vCPU_hours": 2.5, "longest_run": "Our DFT code, PBE+U relaxation (20 atoms, 36 k-points, spin-polarised, 11 steps): 6.7 min on 4 vCPUs (AMD EPYC)"}, {"method": "r²SCAN+U", "program": "our DFT code", "is_fitted_to_such_measurements": true, "notes": ["The reference energies of O₂, F₂, Cl₂ and each metal with a U, and most values of U, were fitted to measured formation enthalpies, which may have included this crystal's."], "values": {"formation energy": -2.871}, "volume_above_measured_percent": 0.9, "magnetic_order": "antiferromagnetic", "vCPU_hours": 2.8, "longest_run": "Our DFT code, r²SCAN+U single point (20 atoms, 54 k-points, spin-polarised): 3.4 min on 4 vCPUs (AMD EPYC)", "notes_on_the_results": {"notes": ["Its formation energy is from hcp Y (space group P6_3/mmc, ferromagnetic in r²SCAN, unlike the real metal; the moments lower it by about 40 meV per atom), Fe's fitted energy and O₂'s fitted energy."]}}], "hybrid functionals": [{"method": "B3LYP", "program": "our DFT code", "values": {"formation energy": -2.866}, "volume_above_measured_percent": 2.8, "magnetic_order": "antiferromagnetic", "vCPU_hours": 9.0, "longest_run": "Our DFT code, B3LYP relaxation (20 atoms, 24 k-points, spin-polarised, 6 steps): 8.8 min on 16 vCPUs (AMD EPYC)", "notes_on_the_results": {"notes": ["Its formation energy is from hcp Y (space group P6_3/mmc, antiferromagnetic in the lowest state that our search found in B3LYP, unlike the real metal), ferromagnetic bcc Fe (space group Im-3m) and O₂ molecules."]}}, {"method": "HSE06", "program": "our DFT code", "values": {"formation energy": -2.764}, "volume_above_measured_percent": 0.1, "magnetic_order": "antiferromagnetic", "vCPU_hours": 9.2, "longest_run": "Our DFT code, HSE06 relaxation (20 atoms, 24 k-points, spin-polarised, 5 steps): 7.7 min on 16 vCPUs (Intel Xeon)", "notes_on_the_results": {"notes": ["Its formation energy is from hcp Y (space group P6_3/mmc, ferromagnetic in the lowest state that our search found in HSE06, unlike the real metal; the moments lower it by about 50 meV per atom), ferromagnetic bcc Fe (space group Im-3m) and O₂ molecules."]}}, {"method": "HSE06+D3", "program": "our DFT code", "values": {"formation energy": -2.844}, "volume_above_measured_percent": -1.9, "magnetic_order": "antiferromagnetic", "vCPU_hours": 9.1, "longest_run": "Our DFT code, HSE06+D3 relaxation (20 atoms, 24 k-points, spin-polarised, 5 steps): 5.8 min on 16 vCPUs (Intel Xeon)", "notes_on_the_results": {"notes": ["Its formation energy is from hcp Y (space group P6_3/mmc, antiferromagnetic in the lowest state that our search found in HSE06+D3, unlike the real metal), ferromagnetic bcc Fe (space group Im-3m) and O₂ molecules."]}}, {"method": "HSEsol", "program": "our DFT code", "values": {"formation energy": -2.846}, "volume_above_measured_percent": -2.4, "magnetic_order": "antiferromagnetic", "vCPU_hours": 9.4, "longest_run": "Our DFT code, HSEsol relaxation (20 atoms, 24 k-points, spin-polarised, 5 steps): 7.4 min on 16 vCPUs (Intel Xeon)", "notes_on_the_results": {"notes": ["Its formation energy is from hcp Y (space group P6_3/mmc, ferromagnetic in the lowest state that our search found in HSEsol, unlike the real metal), ferromagnetic bcc Fe (space group Im-3m) and O₂ molecules."]}}, {"method": "PBE0", "program": "our DFT code", "values": {"formation energy": -2.778}, "volume_above_measured_percent": 0.0, "magnetic_order": "antiferromagnetic", "vCPU_hours": 8.4, "longest_run": "Our DFT code, PBE0 relaxation (20 atoms, 24 k-points, spin-polarised, 5 steps): 8.6 min on 16 vCPUs (AMD EPYC)", "notes_on_the_results": {"notes": ["Its formation energy is from hcp Y (space group P6_3/mmc, ferromagnetic in the lowest state that our search found in PBE0, unlike the real metal), ferromagnetic bcc Fe (space group Im-3m) and O₂ molecules."]}}, {"method": "r²SCAN0", "program": "our DFT code", "values": {"formation energy": -3.037}, "volume_above_measured_percent": -1.0, "magnetic_order": "antiferromagnetic", "vCPU_hours": 8.4, "longest_run": "Our DFT code, r²SCAN0 relaxation (20 atoms, 24 k-points, spin-polarised, 5 steps): 5.0 min on 16 vCPUs (AMD EPYC)", "notes_on_the_results": {"notes": ["Its formation energy is from hcp Y (space group P6_3/mmc, antiferromagnetic in the lowest state that our search found in r²SCAN0, unlike the real metal), ferromagnetic bcc Fe (space group Im-3m) and O₂ molecules."]}}, {"method": "r²SCANh", "program": "our DFT code", "values": {"formation energy": -2.902}, "volume_above_measured_percent": -0.2, "magnetic_order": "antiferromagnetic", "vCPU_hours": 7.9, "longest_run": "Our DFT code, r²SCANh relaxation (20 atoms, 24 k-points, spin-polarised, 4 steps): 6.5 min on 16 vCPUs (AMD EPYC)", "notes_on_the_results": {"notes": ["Its formation energy is from hcp Y (space group P6_3/mmc, ferromagnetic in the lowest state that our search found in r²SCANh, unlike the real metal; the moments lower it by about 75 meV per atom), ferromagnetic bcc Fe (space group Im-3m) and O₂ molecules."]}}]}, "without_a_value": [{"methods": ["AM05 in VASP"], "why": "Our set-up doesn't run it."}, {"methods": ["optB86b-vdW in VASP"], "why": "It ran, and gave no value of this that we count. Its report says: Elemental Fe couldn't be calculated in optB86b-vdW, so there is no formation energy."}, {"methods": ["optB88-vdW in VASP"], "why": "Our set-up doesn't run it."}, {"methods": ["SCAN in VASP"], "why": "Our set-up doesn't run it."}, {"methods": ["r²SCAN-L in VASP"], "why": "Our set-up doesn't run it."}, {"methods": ["OFR2 in VASP"], "why": "Our set-up doesn't run it."}]}